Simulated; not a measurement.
{"series": "The residual resistivity of amorphous Sc–Al", "what_changes": "the share of Al", "about": "These values are gathered from the members' own records, and the series may have further members that aren't given here. A pair of members is compared in the methods that have both. The methods disagree on it if two put it in opposite orders, each by more than any stated margin, and it's otherwise too close to tell if one is within that margin. Signs are counted likewise. A percentage is null where the mean size is within the margin. Agreement between methods doesn't show that they're right.", "quantities": [{"quantity": "the residual resistivity, in µΩ·cm", "methods_and_checks": ["The Kubo–Greenwood formula on plane-wave DFT in VASP, with our own extrapolation from an added scattering rate η to none, in three glasses of about 140 atoms that a learned potential quenched, with their atoms at rest after relaxations by a learned potential and then PBEsol. The cells' scatter leaves a value unsure by several per cent or more, in all the methods alike, so close members' order is unsure. We haven't tested the size of the glass's cell, or the speed of its quench. This method missed its lab check on glasses. r²SCAN (or PBEsol, for one with moments) was off by a factor of 1.5 on average, where our limit for passing is 1.35, against the measured resistivities of 14 amorphous alloys of transition metals with Si, Al or N. It was too low for 12 of them, and sevenfold too low for the richest in Si. It also put two of Ti with Si in the wrong order, among three pairs that differ only in composition. All were of two elements, only one had N, and none had Cu, Ru, Rh, Ir, B, C, O or two transition metals."], "members": [{"member": "20.0 at.% Al", "note": "A glass began to crystallise in its first quench, and was cooled again faster.", "r²SCAN": 233.0, "PBEsol": 214.0, "LDA": 209.0}, {"member": "33.3 at.% Al", "r²SCAN": 209.0, "PBEsol": 197.0, "LDA": 196.0}, {"member": "50.0 at.% Al", "note": "A relaxation stopped early, with forces of up to 0.09 eV/Å and pressures of up to 0.1 GPa.", "r²SCAN": 183.0, "PBEsol": 177.0, "LDA": 178.0}, {"member": "66.7 at.% Al", "r²SCAN": 134.0, "PBEsol": 132.0, "LDA": 134.0}, {"member": "75.0 at.% Al", "r²SCAN": 111.0, "PBEsol": 109.0, "LDA": 111.0}, {"member": "80.0 at.% Al", "r²SCAN": 94.2, "PBEsol": 91.5, "LDA": 92.4}], "agreement": {"margin": 10.0, "all methods": {"on_each_member's_sign": {"agree": 6, "disagree": 0}, "on_each_pair's_order": {"agree": 15, "disagree": 0}}, "PBEsol against r²SCAN": {"on_each_member's_sign": {"agree": 6, "disagree": 0}, "on_each_pair's_order": {"agree": 15, "disagree": 0}, "mean_difference": -7.28, "mean_absolute_difference_as_percent_of_the_mean_size": 4.5, "mean_absolute_difference_in_changes_between_members_as_percent_of_their_mean_size": 11.4}, "LDA against r²SCAN": {"on_each_member's_sign": {"agree": 6, "disagree": 0}, "on_each_pair's_order": {"agree": 15, "disagree": 0}, "mean_difference": -7.3, "mean_absolute_difference_as_percent_of_the_mean_size": 4.5, "mean_absolute_difference_in_changes_between_members_as_percent_of_their_mean_size": 15.6}}}]}